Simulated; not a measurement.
{"formula": "Be2Si2AsP3", "space_group": "C2", "property": "relaxed structure and formation energy", "method": {"name": "r²SCAN", "program": "dft", "known_error": "On compounds other than oxides and halides in our tests, it missed measured formation enthalpies by 0.06 eV per atom and volumes by 1.6% on average. Its competing phases and elements may have used one too. Put on one zero, their energies agreed within 0.13 meV per atom in nine of ten, but about one magnetic run in fifty ended in another state."}, "notes": ["A learned potential took the relaxation's first steps, and DFT finished it. No distortion of lower symmetry was looked for, except any that an order of spins or orbitals brings, so the crystal may be unstable against one.", "The hull is built from a list of measured and predicted phases of these elements, in the same method. Most of those were relaxed by a learned potential and then loosely by DFT, which in a few left the potential's cell as it was.", "A label such as P1 counts that element's sites, in the structure's order.", "The formation energy is relative to hcp Be, diamond Si, black As (not its usual form) and black P (measured enthalpies usually start from red P or else from white P, which lies higher).", "Our list of phases has no other structure of this formula, so none was compared.", "The gap in r²SCAN is typically 20 to 30% too narrow, by our tests."], "values": {"formation_energy_eV_per_atom": -0.41, "energy_above_hull_meV_per_atom": 4, "cohesive_energy_eV_per_atom": 4.15, "band_gap_eV": 1.29, "gap_is_direct": false, "least_direct_gap_eV": 1.41, "density_g_per_cm3": 2.92, "volume_Å3_per_atom": 17.22, "magnetic_order": "none", "dimensions_of_bonding": 3, "is_polar": true, "nearest_neighbours_Å": {"Be–P": 2.17, "Be–As": 2.24, "Si–P": 2.25}, "neighbours": {"Be": "3 P (1 at 2.17, 1 at 2.18 and 1 at 2.19 Å) and 1 As at 2.24 Å [BeP₃As tetrahedron]", "Si": "3 P (1 at 2.25 and 2 at 2.26 Å) and 1 As at 2.34 Å [SiP₃As tetrahedron]", "As": "2 Be at 2.24 Å and 2 Si at 2.34 Å", "P1": "2 Be at 2.17 Å and 2 Si at 2.25 Å", "P2": "2 Be at 2.18 and 2.19 Å and 2 Si at 2.26 Å"}, "shortest_distances_of_other_pairs_Å": {"Be–Si": 3.56, "Be–Be": 3.61, "Si–Si": 3.62}, "lowest_mixture_of_other_formulas": [{"formula": "BeSiP2", "space_group": "I-42d", "share_of_atoms": 0.75, "formation_energy_eV_per_atom": -0.453, "structure_is_from": "the Materials Project"}, {"formula": "BeSiAs2", "space_group": "I-42d", "share_of_atoms": 0.25, "formation_energy_eV_per_atom": -0.296, "structure_is_from": "the Materials Project"}], "energy_above_that_mixture_meV_per_atom": 4}, "structure": {"cell": {"a": 11.519, "b": 5.168, "c": 5.174, "beta": 116.53}, "sites": [["Be", "4c", 0.128, 0, 0.8702], ["Si", "4c", 0.1268, 0.4867, 0.3824], ["As", "2a", 0, 0.761, 0], ["P", "2b", 0, 0.2283, 0.5], ["P", "4c", 0.25, 0.2424, 0.2379]], "relaxed_in": "r²SCAN", "before_relaxation": {"source": "a calculated one from the Open Quantum Materials Database", "space_group": "C2", "cell": {"a": 11.562, "b": 5.179, "c": 5.185, "beta": 116.47}, "sites": [["Be", "4c", 0.1284, 0, 0.8694], ["Si", "4c", 0.127, 0.4855, 0.3832], ["As", "2a", 0, 0.7638, 0], ["P", "2b", 0, 0.225, 0.5], ["P", "4c", 0.25, 0.2415, 0.2356]]}}, "notes_on_the_results": {"notes": ["Through its 1 As and 3 P, Be shares corners with 4 Be (Be–P/As–Be 111 to 114°) and 8 Si. Through its 1 As and 3 P, Si shares corners with 8 Be and 4 Si (Si–P/As–Si 105 to 107°).", "The relaxed crystal is itself among the listed phases, one from OQMD.", "No moments survive from a start with parallel spins.", "The band gap is indirect, from Γ to the zone-boundary point k = (1, 0, 0). The least direct gap lies at Γ. Here k is in the reciprocal axes of the conventional cell."]}, "run_times": {"relaxation_and_ground_state": ["The learned potential PET-MAD, first guess at the structure, which DFT may not use (8 atoms): 11 s on 4 vCPUs (AMD EPYC).", "r²SCAN single point, 2 runs (8 atoms): 12 s (245 k-points) and 22 s (75 k-points, spin-polarised) on 4 vCPUs (Intel Xeon).", "r²SCAN relaxation (8 atoms, 75 k-points, 5 steps): 10 s on 4 vCPUs (Intel Xeon 6975P-C).", "r²SCAN single point with band energies, 2 runs (8 atoms, 75 k-points): 6 s (bands at 10 k-points) and 10 s (bands at 130 k-points) on 4 vCPUs.", "Together these used 4.7 vCPU-minutes."]}}